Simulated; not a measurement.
{"formula": "ZnAlAsSe", "space_group": "R3m", "property": "large polarons", "method": {"name": "r²SCAN, by Fröhlich's model and Feynman's solution of it, from the band masses, the Born charges and the vibrations at Γ", "program": "dft", "known_error": "In our tests on six simple semiconductors and halides, the electrons' coupling lay within 20% of the value that follows from measurements in five (listed by Devreese, arXiv:cond-mat/0004497) and was half of it in CuCl (whose measured phonon we took from memory), and holes, edges of d or f bands and compounds of Pb, Bi or Po weren't tested."}, "notes": ["Spin–orbit coupling is left out. Where the edge is made of the p, d or f levels of As or Se, it can change a mass severalfold, and the other values change with the mass.", "Masses are in electron masses, at the polar phonons' energy from each band edge, and α is the Fröhlich coupling. The model leaves out short-range forces, which can trap a carrier whatever its α.", "The remaining notes are on the crystal's structure and ground state.", "The gap in r²SCAN is typically 20 to 30% too narrow, by our tests."], "values": {"electron_frohlich_coupling": 0.276, "electron_polaron_binding_meV": 9.9, "electron_polaron_mass_m_e": 0.15, "hole_frohlich_coupling": 0.528, "hole_polaron_binding_meV": 19, "hole_polaron_mass_m_e": 0.54, "mean_longitudinal_polar_phonon_meV": 36}, "structure": {"cell": {"a": 4.011, "c": 19.63}, "sites": [["Zn", "3a", 0, 0, 0], ["Al", "3a", 0, 0, 0.496], ["As", "3a", 0, 0, 0.1234], ["Se", "3a", 0, 0, 0.6205]], "relaxed_in": "r²SCAN", "starting_structure": "a calculated one, made by putting other elements into a structure from the Materials Project or the Crystallography Open Database and relaxing it with the learned potential PET-OMat"}, "ground_state": {"method": "r²SCAN", "program": "dft", "energy_above_hull_meV_per_atom": 1, "magnetic_order": "none"}, "notes_on_the_results": {"notes": ["ε∞ is 7.30 and ε₀ is 9.96, and 1/ε∞ − 1/ε₀, as a mean over directions, is 0.0366. The longitudinal polar modes that screen most lie between 25 and 49 meV.", "Electrons, at Γ: the conductivity mass is 0.14, and α uses ⟨√m⟩² = 0.14. Summed over the polar modes, α is 0.28, and with a mean phonon of 36 meV the length √(ħ/2mω) is 27.1 Å. The polaron is bound by 9.9 meV, and its mass is 0.15.", "Holes, at Γ: the conductivity mass is 0.49, and α uses ⟨√m⟩² = 0.54, over 2 bands. Summed over the polar modes, α is 0.53, and with a mean phonon of 36 meV the length √(ħ/2mω) is 14.0 Å. The polaron is bound by 19.2 meV, and its mass is 0.54. With the band's anisotropy, the coupling is taken to add to the polaron's mass as α = 0.58 would in a round band. By direction and band, the masses run from about 0.12 to 3.0 or more, so one mass stands for them only roughly."]}, "run_times": {"this_property": ["r²SCAN DFPT Γ-point phonons, permittivity and Born charges with their ground state (4 atoms, 196 k-points, 256-point k-mesh for the field's response in a reduced basis): 4.5 min on 4 vCPUs (Intel Xeon).", "r²SCAN single point with band energies (4 atoms, 108 k-points, bands at 56 k-points): 5 s on 4 vCPUs (Intel Xeon).", "Together these used 18 vCPU-minutes."]}}